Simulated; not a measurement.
{"formula": "Ba4Bi3", "space_group": "I-43d", "property": "electron–phonon coupling and superconductivity", "method": {"name": "Harmonic phonons and their coupling to the electrons by linear response in r²SCAN, without spin–orbit coupling, and then the isotropic Eliashberg equations, with an assumed μ* of 0.13, the conventional value (arXiv:cond-mat/9604124), which we take at the phonons' root mean square energy", "program": "dft", "known_error": "In our tests on 39 superconductors it gave 0.3 to 5.5 times the measured transition temperature, and typically 1.3 times, on 20 its λ was typically 1.5 times the value inferred from experiment, and a few metals that hardly superconduct, or don't, got transitions of up to 12 K."}, "notes": ["The mesh of phonons stands for a supercell 18 Å wide. The electrons' smearing of 0.4 eV, with which the phonons were calculated, can hide a weak charge-density wave. For the sums over the Fermi surface, the phonons and their coupling were interpolated onto a much denser mesh.", "A transition temperature of zero means that none was found down to 0.1 K.", "Our own script gets the gap at 0 K, which is Δ and not 2Δ, from the isotropic transition by Mitrović's fit, the coherence length from that gap, and the penetration depth from λ and the plasma energy, as means over directions for a crystal without defects.", "The remaining notes are on the crystal's structure and ground state.", "A real form can lie above another if it is made at high pressure or temperature. DFT can also misrank two forms, as r²SCAN puts rutile above anatase, and hcp Co above bcc."], "caution": "Some of these results are doubtful; see the notes after them.", "structure": {"cell": {"a": 10.593}, "sites": [["Ba", "16c", 0.0734, 0.0734, 0.0734], ["Bi", "12a", 0.375, 0, 0.25]], "relaxed_in": "r²SCAN+rVV10", "starting_structure": "a measured one from the Crystallography Open Database"}, "values": {"electron_phonon_coupling_lambda": 0.43, "lambda_by_the_element_that_moves": {"Ba": 0.22, "Bi": 0.21}, "three_lowest_branches_share_of_lambda_percent": 17, "most_strongly_coupled_share_of_the_zone_that_gives_half_of_lambda_percent": 48, "superconducting_temperature_K": 0.19, "superconducting_temperature_at_other_mu_star_K": {"0.10": 0.4, "0.16": 0}, "superconducting_temperature_anisotropic_K": 0.2, "superconducting_temperature_by_mcmillans_formula_K": 0.22, "superconducting_temperature_by_allen_and_dynes_formula_K": 0.22, "superconducting_gap_meV": 0.029, "london_penetration_depth_nm": 150, "coherence_length_nm": 960, "sommerfeld_coefficient_with_phonon_enhancement_mJ_per_K2_per_mol_of_formula_units": 29, "states_of_both_spins_at_fermi_level_per_eV_per_atom": 1.21, "plasma_energy_eV": 1.6, "root_mean_square_fermi_speed_1e6_m_per_s": 0.19, "coupling_weighted_logarithmic_mean_phonon_energy_meV": 6.2, "coupling_weighted_root_mean_square_phonon_energy_meV": 7.2, "lambda_times_mean_square_phonon_energy_meV2": 22, "phonon_energy_below_which_half_of_lambda_lies_meV": 6.4, "highest_phonon_energy_meV": 12}, "ground_state": {"method": "r²SCAN+rVV10", "program": "dft", "energy_above_hull_meV_per_atom": 22, "magnetic_order": "none"}, "notes_on_the_results": {"notes": ["The values aren't for the structure given, but for the one to which it relaxes again in r²SCAN without dispersion forces, where its volume is 2.5% larger.", "The density of states is averaged over much less than 0.1 eV, and a mean over that range differs from it.", "The anisotropic transition temperature is from equations that let the gap vary over the Fermi surface, and follow the density of states away from the Fermi level. At a quarter of that temperature, the middle 90% of the states at the Fermi level have gaps of 0.026 to 0.035 meV, a spread of 30% of their mean. With a transition under 1 K, that spread is unsure, and isn't among the values.", "With an eighth of the points on the mesh for the Fermi surface, λ comes out within 1%, and the transition within 0.1 K. The full mesh's density of states is within 3% of the converged one. The phonons' own mesh wasn't refined.", "The Fermi level lies on a narrow peak, where the density of states is 26% above its mean over about 0.2 eV either way. The smeared phonons don't feel that peak, and scattering would wash it out, so λ may be too high. Spin–orbit coupling is left out, which may matter with Bi.", "The remaining notes are on the crystal's structure and ground state.", "The crystal lies 22 meV per atom above another structure of this formula, one built by analogy with a form of Ba₄P₃, in space group Pbam.", "Spin–orbit coupling takes the ground state's density of states at the Fermi level from 1.05 to 0.56 per eV per atom. So large a change may come from a sharp peak, and is then unreliable."]}, "run_times": {"this_property": ["r²SCAN single point (14 atoms, 3×3×3 k-mesh): 12 s on 4 vCPUs (AMD EPYC).", "r²SCAN relaxation, 2 runs (14 atoms): 11 s (4×4×4 k-mesh, 4 steps) and 12 s (6×6×6 k-mesh, 2 steps) on 16 vCPUs (AMD EPYC).", "r²SCAN DFPT electron–phonon coupling with its ground state, Boltzmann resistivity and Eliashberg equations (14 atoms, 4×4×4 k-mesh, 2×2×2 q-mesh, 10×10×10 fine k- and q-mesh): 26 min on 60 vCPUs (Intel Xeon).", "Together these used 26 vCPU-hours."]}}